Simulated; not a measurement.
{"formula": "ScRuCuAl", "space_group": "Pmmm", "property": "electric field gradients and quadrupole couplings", "method": {"name": "r²SCAN", "program": "dft", "known_error": "In our tests on 74 crystals, 83 quadrupole couplings of various elements lay typically 10% from the measured ones, and within 25% four times in five, though small ones can be far off."}, "notes": ["The gradients are for atoms at rest. Vzz is the tensor's principal value of largest size. A coupling is the size of eQVzz/h, for the isotope's tabulated quadrupole moment Q (Stone, IAEA, INDC(NDS)-0833, 2021)."], "caution": "Some of these results are doubtful; see the notes after them.", "structure": {"cell": {"a": 3.202, "b": 4.217, "c": 4.361}, "sites": [["Sc", "1a", 0, 0, 0], ["Ru", "1f", 0.5, 0.5, 0], ["Cu", "1d", 0.5, 0, 0.5], ["Al", "1g", 0, 0.5, 0.5]], "relaxed_in": "r²SCAN", "starting_structure": "a calculated one from the Alexandria database"}, "values": {"sites": {"Sc": {"Vzz_1e21_V_per_m2": -2.68, "asymmetry": 0.41, "isotope": "45Sc", "quadrupole_coupling_size_MHz": 14.3, "highest_NQR_line_MHz": 3.0}, "Ru": {"Vzz_1e21_V_per_m2": 13.7, "asymmetry": 0.04, "isotope": "101Ru", "quadrupole_coupling_size_MHz": 152, "highest_NQR_line_MHz": 45.7}, "Cu": {"Vzz_1e21_V_per_m2": 2.48, "asymmetry": 0.1, "Vzz_axis": "along a", "isotope": "63Cu", "quadrupole_coupling_size_MHz": 13.2, "highest_NQR_line_MHz": 6.61}, "Al": {"Vzz_1e21_V_per_m2": -2.76, "asymmetry": 0.25, "isotope": "27Al", "quadrupole_coupling_size_MHz": 9.78, "highest_NQR_line_MHz": 2.9}}}, "ground_state": {"method": "r²SCAN", "program": "dft", "energy_above_hull_meV_per_atom": 60, "magnetic_order": "none"}, "notes_on_the_results": {"notes": ["By Löwdin's projections, Cu's d orbitals hold 9.69 electrons, and dxy + dx²−y² − (dxz + dyz)/2 − dz² is 0.00, with z along the axis of Vzz. These counts move charge from anions to cations, so they compare only between sites with like neighbours, and to about 0.03 electron. A positive imbalance makes Vzz more positive, but uneven p orbitals, which aren't counted, often outweigh it.", "At Sc, Ru and Al, a coarser mesh of k-points may change the gradient by up to a quarter, or by 0.04 × 10²¹ V/m² where it is small."]}, "run_times": {"this_property": ["r²SCAN single point with electric field gradients, 2 runs (4 atoms): 12 s (6,552 k-points) and 31 s (17,100 k-points) on 16 vCPUs (Intel Xeon).", "r²SCAN single point (4 atoms, 3,600 k-points): 53 s on 4 vCPUs (Intel Xeon).", "Together these used 15 vCPU-minutes."]}}